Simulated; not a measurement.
{"formula": "Ti3NbO8", "space_group": "C2/m", "property": "relaxed structure and formation energy", "method": {"name": "r²SCAN+U (U = 1.4 eV on Ti)", "program": "dft", "known_error": "On oxides and halides with a U in our tests, it missed measured formation enthalpies by 0.03 eV per atom and volumes by 1% on average. Its competing phases and elements may have used any of our builds. Put on one zero, their energies agreed within 0.13 meV per atom in nine of ten, but about one magnetic run in fifty ended in another state."}, "notes": ["A learned potential took the relaxation's first steps, and DFT finished it. No distortion of lower symmetry was looked for, except any that an order of spins or orbitals brings, so the crystal may be unstable against one.", "The hull is built from a list of measured and predicted phases of these elements, in the same method. Most of those were relaxed by a learned potential and then loosely by DFT, which in a few left the potential's cell as it was.", "The energies of the metals with a U, and of O₂, F₂ and Cl₂, each have a shift that is fitted to measured formation enthalpies.", "A label such as Ti1 counts that element's sites, in the structure's order.", "The formation energy is relative to Ti's fitted energy, bcc Nb and O₂'s fitted energy.", "The relaxed crystal is itself among the listed phases, one from the Materials Project.", "Its gap is called direct or indirect in the zone of the magnetic cell, which is twice as large as the crystal's primitive cell and folds its bands.", "In our tests on six oxides and oxyhalides of Ti or V with one d electron, the gap in r²SCAN with a U was 0.1 to 0.7 eV too narrow in three, but about 0.8 too wide in the three whose measured gaps are only 0.1 to 0.2 eV.", "r²SCAN+U can choose the wrong magnetic order, or give one to a crystal that really has none.", "A U can give moments to a compound with one d electron that really has none, as it does the metal SrVO₃, and VO₂, whose ions really pair."], "caution": "Some of these results are doubtful; see the notes after them.", "structure": {"cell": {"a": 18.656, "b": 6.01, "c": 4.665, "beta": 90.37}, "sites": [["Ti", "4e", 0.25, 0.25, 0], ["Ti", "4g", 0, 0.2426, 0], ["Ti", "4i", 0.1262, 0, 0.5067], ["Nb", "4i", 0.3761, 0, 0.5051], ["O", "4i", 0.0479, 0, 0.1942], ["O", "4i", 0.2009, 0, 0.8111], ["O", "4i", 0.2977, 0, 0.1961], ["O", "4i", 0.4514, 0, 0.8051], ["O", "8j", 0.0744, 0.2593, 0.705], ["O", "8j", 0.1758, 0.2581, 0.2982]], "relaxed_in": "r²SCAN+U (U = 1.4 eV on Ti)", "before_relaxation": {"source": "a calculated one from the Alexandria database", "space_group": "C2/m", "cell": {"a": 18.884, "b": 5.998, "c": 4.722, "beta": 90.43}, "sites": [["Ti", "4e", 0.25, 0.25, 0], ["Ti", "4g", 0, 0.2417, 0], ["Ti", "4i", 0.1267, 0, 0.5057], ["Nb", "4i", 0.3761, 0, 0.5037], ["O", "4i", 0.0487, 0, 0.1953], ["O", "4i", 0.2015, 0, 0.8032], ["O", "4i", 0.2989, 0, 0.1912], ["O", "4i", 0.4516, 0, 0.8066], ["O", "8j", 0.0755, 0.2468, 0.6991], ["O", "8j", 0.1748, 0.246, 0.3022]]}}, "values": {"formation_energy_eV_per_atom": -3.199, "energy_above_hull_meV_per_atom": 6, "band_gap_eV": 0.37, "gap_is_direct": false, "least_direct_gap_eV": 0.44, "density_g_per_cm3": 4.63, "volume_Å3_per_atom": 10.9, "magnetic_order": "antiferromagnetic", "kind_of_order_is_decided_in_this_method": true, "net_moment_μB_per_formula_unit": 0.0, "dimensions_of_bonding": 3, "is_polar": false, "nearest_neighbours_Å": {"Ti–O": 1.93, "Nb–O": 1.98}, "neighbours": {"Ti1 and Ti2": "6 O at 1.93 to 2.01 Å [TiO₆ octahedron, angles 79 to 100°]", "Ti3": "6 O (1 at 1.98, 2 at 2.05 and 3 at 2.06 Å) [TiO₆ octahedron, angles 82 to 98°]", "Nb": "6 O (5 at 1.98 and 1 at 2.05 Å) [NbO₆ octahedron, angles 86 to 95°]", "O1 and O2": "3 Ti at 1.93 to 2.06 Å", "O3 and O4": "2 Ti at 1.97 to 2.01 Å and 1 Nb at 1.98 to 2.05 Å", "O5 and O6": "2 Ti at 1.96 to 2.06 Å and 1 Nb at 1.98 Å"}, "shortest_distances_of_other_pairs_Å": {"Ti–Ti": 2.92, "Ti–Nb": 3.01}, "lowest_mixture_of_other_formulas": [{"formula": "TiO2", "space_group": "I4_1/amd", "share_of_atoms": 0.5, "formation_energy_eV_per_atom": -3.301, "structure_is_from": "the Materials Project"}, {"formula": "TiNbO4", "space_group": "C2/m", "share_of_atoms": 0.5, "formation_energy_eV_per_atom": -3.109, "structure_is_from": "Alexandria"}], "energy_above_that_mixture_meV_per_atom": 6}, "notes_on_the_results": {"notes": ["Through their 6 O, Ti1 and Ti2 each share edges with 2 Ti, and corners with 4 Ti (Ti–O–Ti 128 to 131°) and 4 Nb. Through its 6 O, Ti3 shares edges with 2 Nb, and corners with 8 Ti (Ti–O–Ti 128 to 131°). Through its 6 O, Nb shares edges with 2 Ti, and corners with 8 Ti.", "The TiO₂ in the mixture lies 8 meV per atom below its usual form, which is in space group P4_2/mnm (COD 9001681).", "Another structure of this formula, one from the Materials Project in space group P2/m, lies 11 meV per atom above the crystal.", "Occupations of the d shells' natural orbitals, out of 1 for each spin, with U = 1.4 eV on Ti: Ti1, 0.30 × 2, 0.16 × 2, 0.13 in both spins; Ti2, 0.30 × 2, 0.16 × 2, 0.13 in both spins; Ti3, majority 0.85, 0.24, 0.22, 0.11 × 2 and minority 0.22, 0.21, 0.10 × 2, 0.07.", "The electrons with a U may settle in several states, and this is the lowest that a search found in this cell."]}, "run_times": {"relaxation_and_ground_state": ["The learned potential PET-MAD, first guess at the structure, which DFT may not use (24 atoms): 13 s on 4 vCPUs (Intel Xeon).", "r²SCAN+U single point, 3 runs (24 atoms): from 13 s (75 k-points, light settings) to 83 s (36 k-points, spin-polarised) on 4 vCPUs (AMD EPYC), summing to 2.0 min.", "r²SCAN+U single point, 20 runs (spin-polarised): from 9 s (24 atoms, 75 k-points, light settings) to 95 s (48 atoms, 75 k-points) on 16 vCPUs, summing to 11 min.", "r²SCAN+U search for the lowest filling of the orbitals (24 atoms, 12 k-points, spin-polarised, light settings): 1.9 min on 4 vCPUs (AMD EPYC).", "r²SCAN+U search for the lowest filling of the orbitals (48 atoms, 8 k-points, spin-polarised, light settings): 22 s on 16 vCPUs (AMD EPYC).", "r²SCAN+U relaxation, 4 runs: from 16 s (24 atoms, 75 k-points, 7 steps) to 2.0 min (48 atoms, 48 k-points, spin-polarised, 7 steps) on 16 vCPUs, summing to 3.6 min.", "r²SCAN+U single point with band energies, 2 runs (48 atoms, 75 k-points, spin-polarised): 2.2 min (bands at 119 k-points) and 3.0 min (bands at 181 k-points) on 16 vCPUs (AMD EPYC).", "Together these used 5.7 vCPU-hours."]}}